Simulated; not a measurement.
{"formula": "NaPb2MnBr8", "space_group": "P2/m", "property": "band gap", "method": {"name": "HSE06, without phonons or spin–orbit coupling", "program": "dft", "known_error": "In our tests HSE06 and r²SCAN disagreed on which magnets are half-metals, as on Co₂MnSi and Co₂FeSi, and we have no test of one spin's gap against measurement."}, "notes": ["HSE06 exaggerates a metal's splitting of the spins, and can make a half-metal of one that really has no such gap, or no moments.", "The calculation keeps the crystal's symmetry, so it could miss a gap that needs orbitals or charges to order, or atoms to pair.", "The remaining notes are on the crystal's structure and ground state.", "r²SCAN+U+rVV10 can choose the wrong magnetic order, or give one to a crystal that really has none."], "caution": "The crystal's structure or ground state is in some doubt; see the notes after the results.", "values": {"band_gap_eV": 0.0, "gap_of_one_spin_eV": 3.85, "sizes_of_the_largest_moments_within_atomic_spheres_μB": {"Mn": 4.38}}, "structure": {"cell": {"a": 6.479, "b": 8.562, "c": 6.829, "beta": 91.44}, "sites": [["Na", "1a", 0, 0, 0], ["Pb", "2l", 0.5, 0.2544, 0.5], ["Mn", "1b", 0, 0.5, 0], ["Br", "2m", 0.2537, 0, 0.6573], ["Br", "2n", 0.2284, 0.5, 0.6786], ["Br", "4o", 0.2323, 0.2749, 0.1442]], "relaxed_in": "r²SCAN+U+rVV10 (U = 1.7 eV on Mn)", "starting_structure": "a calculated one from the Alexandria database"}, "ground_state": {"method": "r²SCAN+U+rVV10", "program": "dft", "energy_above_hull_meV_per_atom": 76, "band_gap_eV": 0.0, "band_gap_with_spin_orbit_eV": 0.0, "magnetic_order": "ferromagnetic", "kind_of_order_is_decided_in_this_method": false}, "notes_on_the_results": {"notes": ["It is a half-metal in HSE06: the minority spin has a gap of 3.85 eV, with the Fermi level about 0.1 eV above the gap's lower edge.", "In r²SCAN+U+rVV10 it isn't a half-metal.", "The remaining notes are on the crystal's structure and ground state.", "The magnetic order is undecided, since the lowest states are too close to rank with confidence.", "The ground state's Fermi level lies about 0.5 eV below a gap of about 2.9 eV, with 1 hole between them for every 12 atoms.", "The crystal comes out as a metal with its U, which suits insulators: a U favours moments, and an order of charges or orbitals that would open a gap can be missed."]}, "run_times": {"this_property": ["HSE06 single point with band energies, 2 runs (12 atoms, 54 k-points, bands at 10 k-points, spin-polarised): 37 to 46 s each on 32 vCPUs (Intel Xeon).", "PBEsol+U single point, 2 runs (12 atoms, 8 k-points, spin-polarised): 10 s each on 4 vCPUs (Intel Xeon).", "PBEsol+U search for the lowest filling of the orbitals (12 atoms, 8 k-points, spin-polarised, light settings): 9 s on 4 vCPUs (Intel Xeon).", "Together these used 46 vCPU-minutes."]}}